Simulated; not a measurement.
{"formula": "Lu6Ge4O17", "space_group": "P2/c", "property": "orbital make-up of the electronic states", "method": {"name": "r²SCAN, with Löwdin's projections of the states", "program": "our DFT code", "known_error": "In our tests on 61 crystals, our DFT code and VASP agreed within 0.05 eV on a centre and 1 point on a share nine times in ten, but another choice of orbitals often changes a share by 10 to 60% of itself, and typically moves a centre by 0.1 eV, or by 0.3 for an early metal's d and 0.7 for a metal's p."}, "notes": ["Our DFT code projects the states on free atoms' orbitals, made orthogonal by Löwdin's method, and our own script averages over energy, so counts and shares are approximate.", "A shell's centre is the mean energy of the middle 80% of its filled states, over all its element's atoms, and its marks are the means around their 10% and 90% points. Its count includes its share of the bonds, so a formally empty shell has one too.", "What a shell has below the lowest energy that is counted, as in the 2s bands of N, O and F, is left out, so its count can be short.", "Energies are from the valence-band top, and states are counted down to −12 eV, or −17 for Ge 4s. A shell may have gaps between its marks, so its centre is a mean and needn't be a level. Weight in a distant band can pull a mark far out, and the centre too.", "The shares of the highest filled and the lowest empty state are means over any states that are degenerate with them. Those within 0.3 eV can differ, since a flatter band nearby can outweigh that state.", "The d shell of Lu is wide enough to take in part of the neighbours' states, so its weight in the filled states can be too high.", "r²SCAN puts Lu's filled 4f levels too high, so their centre is too shallow, and their share of the highest filled states can be too high.", "These states are calculated without spin–orbit coupling, which would split Lu 4f.", "The remaining notes are on the crystal's structure and ground state.", "The gap in r²SCAN is typically 20 to 30% too narrow, by our tests."], "caution": "Some of these results are doubtful; see the notes after them.", "structure": {"cell": {"a": 10.89, "b": 6.868, "c": 10.528, "beta": 111.58}, "sites": [["Lu", "4g", 0.073, 0.1617, 0.4266], ["Lu", "4g", 0.3304, 0.4053, 0.6946], ["Lu", "4g", 0.4515, 0.2533, 0.0256], ["Ge", "4g", 0.117, 0.3613, 0.8967], ["Ge", "4g", 0.2764, 0.0761, 0.229], ["O", "2e", 0, 0.5296, 0.25], ["O", "4g", 0.0549, 0.1558, 0.9488], ["O", "4g", 0.1286, 0.1426, 0.2482], ["O", "4g", 0.1461, 0.4477, 0.5128], ["O", "4g", 0.2573, 0.1122, 0.6119], ["O", "4g", 0.2597, 0.3239, 0.8623], ["O", "4g", 0.344, 0.2764, 0.1722], ["O", "4g", 0.4005, 0.0222, 0.3872], ["O", "4g", 0.4855, 0.4229, 0.6126]], "relaxed_in": "r²SCAN", "starting_structure": "a measured one from the Crystallography Open Database"}, "values": {"filled_shells": {"Lu 5d": {"electrons_per_atom": 1.1, "centre_eV": -2.73, "lower_mark_eV": -4.9, "upper_mark_eV": -1.1}, "Lu 4f": {"electrons_per_atom": 14.0, "centre_eV": -1.69, "lower_mark_eV": -2.2, "upper_mark_eV": -1.1}, "Ge 4s": {"electrons_per_atom": 0.5, "centre_eV": -6.99, "lower_mark_eV": -7.9, "upper_mark_eV": -5.6}, "Ge 4p": {"electrons_per_atom": 1.0, "centre_eV": -4.12, "lower_mark_eV": -4.9, "upper_mark_eV": -2.4}, "O 2p": {"electrons_per_atom": 5.0, "centre_eV": -2.3, "lower_mark_eV": -4.9, "upper_mark_eV": -0.7}}, "shares_within_0.3_eV_of_the_valence_band_top_percent": {"O 2p": 75, "Lu 4f": 19, "Lu 5d": 5, "the rest": 2}, "shares_within_0.3_eV_of_the_conduction_band_bottom_percent": {"Ge 4s": 14, "O 2p": 9, "Lu 5d": 5, "Ge 4p": 1, "the rest": 71}, "shares_of_the_highest_filled_state_percent": {"O 2p": 77, "Lu 4f": 17, "Lu 5d": 5, "the rest": 2}, "shares_of_the_lowest_empty_state_percent": {"Ge 4s": 14, "O 2p": 6, "Lu 5d": 4, "Ge 4p": 1, "the rest": 75}}, "ground_state": {"method": "r²SCAN", "program": "our DFT code", "energy_above_hull_meV_per_atom": 14, "magnetic_order": "none"}, "notes_on_the_results": {"notes": ["The rest of the states lies in shells that aren't named, such as most elements' outer s, or in no orbital, as between the atoms. At the conduction-band bottom it is so large that the named shells are a poor description. Most metals' empty p shells aren't projected on, so their neighbours' counts and shares take in part of that weight."]}, "run_times": {"this_property": ["Our DFT code, r²SCAN single point with density of states (54 atoms, 36 k-points, 288-point k-mesh for the density of states): 5.9 min on 16 vCPUs (AMD EPYC)."]}}